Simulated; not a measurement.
{"formula": "CuC3NH4I", "space_group": "P-1", "property": "point defect", "of": {"defect": "P on N's site"}, "method": {"name": "r²SCAN+rVV10 supercell at one k-point, searched from several starting structures in PBEsol, relaxed in VASP, given its energies by single points in our DFT code, corrected for its size, and set against HSE06's band edges", "program": "VASP 6.6.1 for the supercells' structures, with our DFT code for their energies, our DFT code for the band edges and the permittivity, and pydefect 0.10.1 for the correction", "known_error": "This sort of defect wasn't checked systematically, but donors' levels deeper than 0.1 eV were 0.4 eV from measured ones on average, and anion vacancies' 0.6 eV; formation energies were 0.5 eV off for Schottky and Frenkel pairs, nearly all in halides, and a like calculation of neutral oxygen vacancies was 0.8 eV off. All those tests but the oxygen vacancies' had VASP's energies for the supercells, and not our DFT code's. The cells weren't relaxed again in our DFT code, which would usually change the energies only slightly."}, "notes": ["Charges from +2 to −2 were calculated, in a supercell of 100 atoms whose images lie 10.3 Å apart. There, at one mean-value k-point, away from Γ, VASP relaxed 13 defect structures with PBEsol, and then, with r²SCAN+rVV10, the best at each charge that the defect held. A relaxation stops, often at its first step in the second functional, once it is predicted to gain under 4 meV more in the first or 8 meV in the second, and that gain is counted. One that runs out of steps may have up to 50 meV left. The size correction (after Kumagai and Oba) uses a static permittivity of 4.2 to 5.9 by axis.", "An electron that might trap itself beside it wasn't sought. Only the nearest neighbours are listed, so longer bonds may be left out.", "The remaining notes are on the crystal's structure and ground state.", "Another structure of this formula may hold other molecules, as an isomer does, and then isn't a form of the same compound.", "r²SCAN binds monovalent Cu in halides too weakly against divalent Cu and the metal, by 0.3 to 0.5 eV for each Cu atom in our tests against measurement. So it makes the real CuCl, CuBr and CuI unstable, and halides with less Cu too stable.", "r²SCAN+rVV10 puts Cu's and Ag's filled d levels too high, so such a compound's gap is typically 0.6 to 1.1 eV too narrow, and can close."], "caution": "Some of these results are doubtful; see the notes after them.", "structure": {"cell": {"a": 4.204, "b": 7.983, "c": 8.173, "alpha": 111.43, "beta": 102.87, "gamma": 93.07}, "sites": [["N", "2i", 0.1155, 0.1502, 0.1651], ["H", "2i", 0.1502, -0.0078, 0.7299], ["H", "2i", 0.2705, 0.4176, 0.032], ["H", "2i", 0.3819, 0.6455, 0.8532], ["H", "2i", 0.5077, 0.2731, 0.9037], ["Cu", "2i", 0.2769, 0.3587, 0.404], ["C", "2i", 0.0817, 0.9958, 0.8513], ["C", "2i", 0.1998, 0.1461, 0.0137], ["C", "2i", 0.4131, 0.3055, 0.0239], ["I", "2i", 0.1716, 0.6832, 0.407]], "relaxed_in": "r²SCAN+rVV10", "starting_structure": "a measured one from the Crystallography Open Database"}, "values": {"host_band_gap_eV": 2.03, "stable_charges": [0], "transition_levels": [], "formation_energy_with_fermi_level_at_valence_band_top_eV": {"0": 0.05}, "formation_energy_with_fermi_level_in_mid_gap_eV": 0.05, "growth_for_these_energies": {"chemical_potentials_from_elements_at_0_K_eV": {"P": -0.35, "N": -1.03}, "in_equilibrium_with": ["the phases into which the crystal would decompose, in its place", "elemental C", "elemental Cu", "N₂ gas at 1000 K and 1 bar", "solid NH₄I from the Materials Project", "solid CH₄ from the Materials Project", "solid Cu₂P from Alexandria"]}}, "ground_state": {"method": "r²SCAN+rVV10", "program": "our DFT code", "energy_above_hull_meV_per_atom": 189, "magnetic_order": "none"}, "notes_on_the_results": {"notes": ["Aligned by the mean electrostatic potential, HSE06's valence-band top lies 0.64 eV below r²SCAN+rVV10's, and its conduction-band bottom 0.26 eV above r²SCAN+rVV10's, whose gap is 1.12 eV with the supercell's settings. These values leave out spin–orbit coupling, which narrows the ground state's gap by 0.06 eV. Unless it is said below, a deep level stays put while those edges move, so its depth changes by that edge's shift.", "The formation energies and levels are from single points in our DFT code with r²SCAN+rVV10, at the same k-point, on the structures that VASP relaxed: the perfect cell's and the defect's at a charge of 0. The elements' energies are our DFT code's too, as the chemical potentials are. The structures, the spins and the orbitals that decide which states count are VASP's. So are r²SCAN's own gap and band edges above.", "The defect is neutral at every Fermi level, with no level in the gap.", "At a charge of 0, it has 2 C at 1.71 Å, where N had 2 C at 1.35 Å.", "By these energies the crystal can't form from H₂, I₂ and N₂ at 1000 K and 1 bar (−0.71 eV for H, −1.06 eV for I and −1.03 eV for N), so, of the growths that its competing phases allow, the one that needs the least of those gases is taken, whether or not it is the best. These energies put the crystal 189 meV per atom above its competing phases of other formulas, so it is taken as level with them, which narrows the chemical potentials' range or fixes them.", "No growth is in equilibrium with so unstable a crystal. Its own atoms' chemical potentials are on average 0.19 eV higher than those that are used, and one element's may be many times that, which would shift the formation energies, but not the levels. The supercell's shape and volume were held, and the strain around this P reaches its images, so the formation energies may be too high or too low.", "The remaining notes are on the crystal's structure and ground state.", "Its volume ends 6% smaller than in the measured structure from which it began. The calculation leaves out thermal and zero-point expansion.", "Another structure of this formula, a measured one (COD 7217320) in space group Pcca, lies 5 meV per atom below the crystal."]}, "run_times": {"this_property": ["Our DFT code, r²SCAN single point (20 atoms, 48 k-points): 27 s on 4 vCPUs (Intel Xeon).", "Our DFT code, r²SCAN single point (20 atoms, 168 k-points): 22 s on 16 vCPUs (Intel Xeon).", "Our DFT code, r²SCAN single point with band energies, 4 runs (20 atoms): from 8 s (48 k-points, bands at 30 k-points) to 12 s (48 k-points, bands at 170 k-points) on 16 vCPUs (Intel Xeon), summing to 41 s.", "Our DFT code, HSE06 single point with band energies (20 atoms, 72 k-points, bands at 6 k-points): 5.3 min on 16 vCPUs (Intel Xeon).", "Our DFT code, r²SCAN DFPT Γ-point phonons, permittivity and Born charges with their ground state (20 atoms, 112 k-points, further k-points of its own for the field's response): 2.0 min on 16 vCPUs (Intel Xeon).", "pydefect, finite-size charge corrections, 11 runs: 2 to 3 s each on 4 vCPUs (AMD EPYC), summing to 26 s.", "Our DFT code, r²SCAN+rVV10 single point, 2 runs (100 atoms, 1 k-point): 29 to 54 s each on 4 vCPUs (Intel Xeon).", "Our DFT code, r²SCAN+rVV10 single point with band energies (20 atoms, 96 k-points, bands at 4 k-points): 43 s on 4 vCPUs (Intel Xeon).", "Its runs, timed or not, include those on the perfect crystal, and any on an element, but not those behind its hull of competing phases."]}}